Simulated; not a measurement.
{"reaction": "Pt(MeCp)Me3 → PtMe3 + MeCp", "what": "Loss of MeCp from trimethyl(methylcyclopentadienyl)platinum as a radical, in the gas", "ligands": {"MeCp": "methylcyclopentadienyl", "Me": "methyl"}, "about": "Each species is calculated as one uncharged molecule in vacuum, in its lowest form found, whatever its form in a real solid, liquid or vapour. Molecules are chosen to fill series, and some have never been made.", "series": ["Loss of X from PtMe3X as a radical, in the gas"], "method": {"program": "The DFT code, in Gaussian basis sets, with all electrons and scalar relativity (X2C).", "structures": "Shapes, conformers and spins were searched with the learned potential OrbMol-v2. The lowest few of each spin were then relaxed in PBE0-D3(BJ), which also gave the harmonic vibrations. That used x2c-TZVPPall on C and H, and the energies' basis on other atoms.", "energies": "Single points on those structures, each with a search for lower electronic states, in x2c-TZVPPall (quadruple zeta from K on) with added diffuse functions, and with no counterpoise correction. Open shells are unrestricted, and so is a singlet where that lowers it. Each species has the spin that is lowest in ωB97M-V, which is the main method. ωB97M(2) is a double hybrid. Its second-order term can fail badly for a partly filled d shell, above all in the first row.", "CCSD(T)": "On restricted Hartree–Fock orbitals, in x2c-TZVPPall, plus MP2's change on going to x2c-QZVPPall with added diffuse functions. Hf to Hg instead have cc-pwCVTZ-PP and cc-pwCVQZ-PP, with core potentials. The valence is correlated, with any shells just under it, and the rest is frozen. It isn't extrapolated to a complete basis.", "thermal_terms": "An ideal gas at 1 bar, of rigid rotors with PBE0-D3(BJ)'s unscaled harmonic vibrations. The entropy of modes under about 100 cm⁻¹ is damped by Grimme's formula. Only one conformer counts, so entropies and free energies of floppy molecules are rough. All the methods share these terms, and the spin–orbit shift.", "charges_and_bond_orders": "Intrinsic charges and spin populations come from the DFT code's own form of intrinsic atomic orbitals, and bond orders are Wiberg–Mayer indices in similar orbitals.", "spin_orbit_coupling": "Its shift is that of self-consistent two-component PBE0, in a triple-zeta basis with spin–orbit core potentials on heavy atoms. A light degenerate radical has its first-order lowering instead, and a free F, Cl or Br atom has its hydride's shift plus that lowering (an atom's from the DFT code's built-in PBE atom)."}, "check_against_measurements": "This reaction counts as unchecked, as the check had too few cases like it. On 30 measured transition metals' bond enthalpies (nearly all to F, Cl or methyl, and none of them to Zr or Hf), ωB97M-V is off by a mean of 18 kJ/mol (4.8%), and passes the marks that were set beforehand.", "check_of_the_search": "Of 139 random reactions that were searched again, with 2.5 times the effort and other random starts, 0 of 263 species and 2 of 32 saddles came out over 4 kJ/mol lower. The largest fall in a barrier was 41 kJ/mol (13%). The reaction enthalpies moved by a mean of 0.1 kJ/mol (0.04%). That leaves out 1 whose repeat hadn't ended.", "doubts": ["Some of these results are doubtful; see the notes after them."], "products_less_reactants": {"enthalpy_at_298_K_kJ_per_mol": {"ωB97M-V": 304.5, "PBE0-D3(BJ)": 291.8, "r²SCAN-D4": 276.0, "ωB97M(2)": 342.1, "CCSD(T)": 321.8}, "agreement": "The 5 values agree on its sign. They span 66 kJ/mol, or 22% of ωB97M-V's.", "its_parts_kJ_per_mol": {"ωB97M-V electronic energy": 326.5, "spin–orbit shift": -2.8, "PBE0-D3(BJ) zero-point energy": -23.1, "heating to 298 K": 3.8}, "PBE0-D3(BJ)_entropy_at_298_K_J_per_mol_K": 219, "ωB97M-V_Gibbs_energy_at_1_bar_kJ_per_mol": {"298 K": 239, "500 K": 194, "700 K": 150}, "D3(BJ)_dispersion's_part_of_PBE0's_value_kJ_per_mol": 26.3}, "the_broken_bond_in_PBE0-D3(BJ)": {"ligand": "MeCp", "binds": "by 5 of its 5 possible donor atoms", "distances_Å": {"Pt–C": [2.305, 2.306, 2.306, 2.31, 2.331]}, "sum_of_those_bonds'_orders": 0.84, "ligand's_intrinsic_charge_e": -0.41, "ligand's_Bader_charge_e": -0.17, "electronic_energy_to_part_the_unrelaxed_fragments_kJ_per_mol": 465, "their_relaxation_afterwards_kJ_per_mol": {"the rest": -127, "the ligand": -24}}, "ceilings_on_the_rate": {"method": "A rough ceiling, as no path was searched: the equilibrium constant, times the rate at which the two products would rejoin if every collision of hard spheres 5 Å across did so, and at most kT/h. A barrier to rejoining, a change of spin or the need to line up makes the real rate lower, perhaps by powers of ten. It's the forward rate alone, in the high-pressure limit, so a small molecule at a reactor's pressure can be far slower, and a surface far faster. The rates aren't checked against measurements, and an error of 10 kJ/mol changes one 8-fold at 300 °C. The methods share their entropies, whose error can be tenfold too, and isn't in the spread.", "200 °C": {"log10_of_the_rate_per_s": {"ωB97M-V": -12.4, "PBE0-D3(BJ)": -11.0, "r²SCAN-D4": -9.3, "ωB97M(2)": -16.6, "CCSD(T)": -14.3}, "spread_across_methods_in_powers_of_ten": 7.3, "in_ωB97M-V": {"set_by": "the products' parting", "ΔH_kJ_per_mol": 304, "log10_of_the_prefactor_of_exp(−ΔH/RT)_per_s": 21.2}}, "300 °C": {"log10_of_the_rate_per_s": {"ωB97M-V": -6.6, "PBE0-D3(BJ)": -5.4, "r²SCAN-D4": -4.0, "ωB97M(2)": -10.0, "CCSD(T)": -8.2}, "spread_across_methods_in_powers_of_ten": 6.0, "in_ωB97M-V": {"set_by": "the products' parting", "ΔH_kJ_per_mol": 304, "log10_of_the_prefactor_of_exp(−ΔH/RT)_per_s": 21.1}}, "400 °C": {"log10_of_the_rate_per_s": {"ωB97M-V": -2.5, "PBE0-D3(BJ)": -1.5, "r²SCAN-D4": -0.3, "ωB97M(2)": -5.4, "CCSD(T)": -3.8}, "spread_across_methods_in_powers_of_ten": 5.1, "in_ωB97M-V": {"set_by": "the products' parting", "ΔH_kJ_per_mol": 303, "log10_of_the_prefactor_of_exp(−ΔH/RT)_per_s": 21.0}}}, "species": [{"species": "Pt(MeCp)Me3", "name": "trimethyl(methylcyclopentadienyl)platinum", "formula": "C9H16Pt", "spin": "singlet", "spins_tried": ["singlet", "triplet", "quintet"], "starts_relaxed": {"by the learned potential": 36, "by DFT, until clearly higher": 7}, "in_PBE0-D3(BJ)": {"bonds_to_the_centre": [{"ligand": "MeCp", "count": 1, "binds": "by 5 of its 5 possible donor atoms", "distances_Å": {"Pt–C": [2.305, 2.306, 2.306, 2.31, 2.331]}, "sum_of_those_bonds'_orders": 0.84, "ligand's_intrinsic_charge_e": -0.41}, {"ligand": "Me", "count": 3, "distances_Å": {"Pt–C": 2.051}, "bond_order": 0.72, "relaxed_force_constant_N_per_m": 253, "ligand's_intrinsic_charge_e": -0.2}], "angles_degrees": {"C–Pt–C": [85, 86], "C–Pt–MeCp": [128, 129]}, "centre's_charge_e": {"intrinsic": 1.02, "Bader": 0.53}, "dipole_moment_D": 1.99, "highest_filled_level_eV": -6.24, "orbital_gap_eV": 6.01, "zero_point_energy_kJ_per_mol": 584.1, "entropy_at_298_K_J_per_mol_K": 484, "strongest_harmonic_infrared_bands_[cm⁻¹,km/mol]": [[815, 83], [1473, 24], [3040, 141], [3129, 55], [3145, 80]], "atoms_Å": "Pt 0.000 0.000 0.000; C -1.848 0.809 1.115; C -1.958 1.242 -0.238; C -1.990 2.653 -0.708; C -2.054 0.085 -1.054; C -2.035 -1.066 -0.203; C -1.914 -0.617 1.128; H -1.780 1.452 1.977; H -1.656 2.732 -1.743; H -1.352 3.290 -0.095; H -3.008 3.049 -0.654; H -2.158 0.082 -2.127; H -2.102 -2.093 -0.524; H -1.858 -1.244 2.004; C 1.379 -0.517 1.428; H 1.136 0.001 2.357; H 2.390 -0.243 1.129; H 1.342 -1.595 1.596; C 1.289 1.523 -0.463; H 1.301 2.246 0.355; H 0.936 2.013 -1.373; H 2.304 1.166 -0.630; C 1.155 -1.132 -1.264; H 1.014 -0.791 -2.291; H 2.212 -1.060 -1.012; H 0.849 -2.177 -1.187"}}, {"species": "PtMe3", "name": "trimethylplatinum", "formula": "C3H9Pt", "spin": "doublet", "⟨S²⟩_in_ωB97M-V": 0.754, "spins_tried": ["doublet", "quartet"], "starts_relaxed": {"by the learned potential": 22, "by DFT, until clearly higher": 2}, "in_PBE0-D3(BJ)": {"bonds_to_the_centre": [{"ligand": "Me", "count": 2, "distances_Å": {"Pt–C": 2.05}, "bond_order": 0.76, "relaxed_force_constant_N_per_m": 204, "ligand's_intrinsic_charge_e": -0.28}, {"ligand": "Me", "count": 1, "distances_Å": {"Pt–C": 1.981}, "bond_order": 0.96, "relaxed_force_constant_N_per_m": 288, "ligand's_intrinsic_charge_e": -0.07}], "angles_degrees": {"C–Pt–C": [97, 144]}, "centre's_charge_e": {"intrinsic": 0.63, "Bader": 0.33}, "centre's_intrinsic_spin_population": 0.42, "dipole_moment_D": 0.16, "highest_filled_level_eV": -5.56, "orbital_gap_eV": 2.95, "zero_point_energy_kJ_per_mol": 279.9, "entropy_at_298_K_J_per_mol_K": 382, "strongest_harmonic_infrared_bands_[cm⁻¹,km/mol]": [[1167, 36], [1263, 22], [3011, 26], [3098, 20], [3144, 26]], "atoms_Å": "Pt 0.000 0.000 0.000; C -1.235 1.230 1.079; H -0.836 1.259 2.099; H -1.284 2.237 0.667; H -2.236 0.786 1.095; C 1.554 1.226 -0.095; H 1.320 2.035 -0.788; H 1.745 1.625 0.903; H 2.421 0.664 -0.447; C 0.259 -0.891 -1.828; H 1.137 -1.541 -1.743; H 0.406 -0.166 -2.627; H -0.624 -1.504 -2.039"}}, {"species": "MeCp", "name": "methylcyclopentadienyl radical", "formula": "C6H7", "smiles": "CC1=CC=C[CH]1", "spin": "doublet", "⟨S²⟩_in_ωB97M-V": 0.765}], "notes_on_the_results": {"doubts": ["The reaction energy by ωB97M(2) lies 38 kJ/mol outside the range of ωB97M-V, PBE0-D3(BJ) and r²SCAN-D4. Either side may be wrong, as where one determinant describes a species badly."]}, "run_times": ["search over shapes, conformers and spins, with the learned potential OrbMol-v2, 3 runs (13 to 26 atoms): 31 to 190 s each on 4 vCPUs (AMD EPYC).", "PBE0-D3(BJ) relaxations and vibrations, in the DFT code (26 atoms): 397 s on 16 vCPUs (AMD EPYC).", "single points in four functionals, with PBE0's charges and bond orders, in the DFT code (26 atoms): 122 s on 16 vCPUs (AMD EPYC).", "PBE0-D3(BJ) relaxations and vibrations, in the DFT code (13 atoms): 154 s on 8 vCPUs (AMD EPYC).", "single points in four functionals, with PBE0's charges and bond orders, in the DFT code (13 atoms): 92 s on 8 vCPUs (AMD EPYC).", "PBE0-D3(BJ) relaxations and vibrations, in the DFT code (13 atoms): 57 s on 4 vCPUs (AMD EPYC).", "single points in four functionals, with PBE0's charges and bond orders, in the DFT code (13 atoms): 67 s on 4 vCPUs (AMD EPYC).", "PBE0 single points without and with spin–orbit coupling, in the DFT code (26 atoms): 18 s on 8 vCPUs (AMD EPYC).", "CCSD(T) in a triple-zeta basis, and MP2 in a quadruple-zeta one, in the DFT code (26 atoms): 40 s on one H200.", "PBE0 single points without and with spin–orbit coupling, in the DFT code, 2 runs (13 atoms): 19 to 34 s each on 4 vCPUs (AMD EPYC).", "CCSD(T) in a triple-zeta basis, and MP2 in a quadruple-zeta one, in the DFT code, 2 runs (13 atoms): 118 to 351 s each on 16 vCPUs (AMD EPYC).", "PBE0-D3(BJ) single points of the two unrelaxed fragments, in the DFT code (13 atoms): 19 s on 8 vCPUs (AMD EPYC)."]}